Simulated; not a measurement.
{"formula": "Sr2(AsO4)Br", "space_group": "Pbcm", "property": "refractive index and optical absorption", "method": {"name": "r²SCAN by independent particles, moved to HSE06's gap, without excitons, local fields, phonons or spin–orbit coupling", "program": "dft", "known_error": "In our tests on 54 crystals with direct gaps over 1.2 eV, it missed the refractive index measured below the gap by 3% on average, while Abbe numbers were about a quarter too high, and absorption near the edge was often only half the measured."}, "notes": ["The remaining notes are on the crystal's structure and ground state.", "The gap in r²SCAN is typically 20 to 30% too narrow, by our tests."], "values": {"refractive_index_at_long_wavelengths": 1.77, "electronic_permittivity": 3.13, "refractive_index_at_589_nm": 1.79, "refractive_index_at_589_nm_by_polarisation": {"along a": 1.81, "along b": 1.78, "along c": 1.79}, "birefringence_at_long_wavelengths": 0.028, "birefringence_at_589_nm": 0.03, "abbe_number": 46, "onset_of_direct_absorption_at_1_per_μm_eV": 5.45, "onset_above_band_gap_eV": 0.27, "onset_of_direct_absorption_at_10_per_μm_eV": 6.5, "direct_absorption_at_589_nm_per_μm": 0, "efficiency_of_an_ideal_solar_cell_0.5_μm_thick_by_direct_absorption_percent": 0.0}, "structure": {"cell": {"a": 6.531, "b": 7.513, "c": 11.588}, "sites": [["Sr", "4c", 0.12, 0.25, 0], ["Sr", "4d", 0.3829, 0.53, 0.25], ["As", "4c", 0.6211, 0.25, 0], ["O", "8e", 0.2245, 0.5756, 0.0298], ["O", "8e", 0.4641, 0.2313, 0.6167], ["Br", "4d", 0.0598, 0.8726, 0.25]], "relaxed_in": "r²SCAN", "starting_structure": "a guess, made by putting other elements into another crystal's structure, and relaxing or resizing it with learned potentials"}, "ground_state": {"method": "r²SCAN", "program": "dft", "energy_above_hull_meV_per_atom": 0, "magnetic_order": "none"}, "notes_on_the_results": {"notes": ["Every transition is moved up by 0.72 eV, which makes the least direct gap 5.17 eV, as in HSE06. That is also its band gap.", "The transition across r²SCAN's least direct gap, at Γ, is forbidden or nearly so: its Kane energy 2|p|²/m is under 0.01 eV. The first transition at that point whose mean Kane energy is 1 eV or more lies 0.04 eV higher.", "Some polarisation reaches 1 per μm at 5.24 eV, and at 5.84 eV all of them do, a spread of 0.59 eV. By axis, it is first reached at 5.84 eV along a, 5.24 eV along b and 5.51 eV along c.", "Up to 12 eV, the mean ε₂, smoothed by 0.1 eV, has peaks of 2.4 at 7.4 eV and 5.0 at 8.8 eV.", "The onsets share the error of HSE06's gap. In our tests on crystals other than halides to which it gave 4 to 6 eV, HSE06 missed 14 measured band gaps by 0.4 eV on average, nearly always too narrow, and 28 edges of absorption by as much, either way."]}, "run_times": {"this_property": ["HSE06 single point with band energies (32 atoms, 12 k-points, bands at 6 k-points): 14 s on 16 vCPUs (AMD EPYC).", "r²SCAN single point with independent-particle optics (32 atoms, 36 k-points, 18-point k-mesh for the optics, 285 bands, k·p interpolation between the k-points): 6.2 min on 4 vCPUs (Intel Xeon).", "r²SCAN single point with independent-particle optics (32 atoms, 36 k-points, 1 k-point for the optics, 101 empty bands): 97 s on 4 vCPUs (Intel Xeon).", "Together these used 35 vCPU-minutes."]}}